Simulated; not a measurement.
{"formula": "RhSi3As2", "space_group": "P1", "property": "relaxed structure and formation energy", "method": {"name": "r²SCAN", "program": "dft", "known_error": "On compounds other than oxides and halides in our tests, it missed measured formation enthalpies by 0.06 eV per atom and volumes by 1.6% on average. Its competing phases and elements may have used any of our builds. Put on one zero, their energies agreed within 0.13 meV per atom in nine of ten, but about one magnetic run in fifty ended in another state."}, "notes": ["A learned potential took the relaxation's first steps, and DFT finished it. No distortion of lower symmetry was looked for, except any that an order of spins or orbitals brings, so the crystal may be unstable against one.", "The hull is built from a list of measured and predicted phases of these elements, in the same method. Most of those were relaxed by a learned potential and then loosely by DFT, which in a few left the potential's cell as it was.", "In our tests the cohesive energies of 22 transition metals missed by 0.4 eV per atom on average, and a compound carries its elements' errors in proportion.", "A label such as Rh1 counts that element's sites, in the structure's order.", "The formation energy is relative to fcc Rh, diamond Si and black As (not its usual form).", "Our list of phases has no other structure of this formula, so none was compared."], "caution": "Some of these results are doubtful; see the notes after them.", "structure": {"cell": {"a": 5.244, "b": 5.693, "c": 7.748, "alpha": 95.5, "beta": 92.98, "gamma": 109.57}, "sites": [["Rh", "1a", 0, 0, 0], ["Rh", "1a", 0.1199, 0.2447, 0.3812], ["Si", "1a", 0.1827, 0.7357, 0.8247], ["Si", "1a", 0.3384, 0.0161, 0.2134], ["Si", "1a", 0.4621, 0.2827, 0.6188], ["Si", "1a", 0.7131, 0.6145, 0.0749], ["Si", "1a", 0.7811, 0.2516, 0.1603], ["Si", "1a", 0.8212, 0.8881, 0.4824], ["As", "1a", 0.3144, 0.3939, 0.889], ["As", "1a", 0.4284, 0.6604, 0.2974], ["As", "1a", 0.6249, 0.9789, 0.7437], ["As", "1a", 0.9144, 0.5305, 0.5597]], "relaxed_in": "r²SCAN", "before_relaxation": {"source": "a calculated one from the Alexandria database", "space_group": "P1", "cell": {"a": 5.281, "b": 5.728, "c": 7.787, "alpha": 95.52, "beta": 93.02, "gamma": 109.52}, "sites": [["Rh", "1a", 0, 0, 0], ["Rh", "1a", 0.1202, 0.2433, 0.3811], ["Si", "1a", 0.1827, 0.735, 0.8263], ["Si", "1a", 0.3406, 0.0157, 0.2132], ["Si", "1a", 0.4618, 0.28, 0.6179], ["Si", "1a", 0.7156, 0.6142, 0.0755], ["Si", "1a", 0.7817, 0.2516, 0.1602], ["Si", "1a", 0.8222, 0.8867, 0.4821], ["As", "1a", 0.3148, 0.3914, 0.89], ["As", "1a", 0.4273, 0.6575, 0.2975], ["As", "1a", 0.6265, 0.9762, 0.745], ["As", "1a", 0.9153, 0.5278, 0.5595]]}}, "values": {"formation_energy_eV_per_atom": -0.288, "energy_above_hull_meV_per_atom": 77, "cohesive_energy_eV_per_atom": 4.49, "band_gap_eV": 0.56, "gap_is_direct": false, "least_direct_gap_eV": 0.91, "density_g_per_cm3": 5.18, "volume_Å3_per_atom": 18.01, "magnetic_order": "none", "dimensions_of_bonding": 3, "is_polar": true, "nearest_neighbours_Å": {"Rh–Si": 2.33, "Si–Si": 2.34, "Si–As": 2.35}, "neighbours": {"Rh1 and Rh2": "4 Si at 2.33 to 2.44 Å, 2 As at 2.55 to 2.69 Å and 1 Rh at 3.08 Å", "Si1 and Si3": "3 As at 2.36 to 2.42 Å and 1 Rh at 2.39 to 2.44 Å [SiAs₃, with angles of 91 to 117°]", "Si2": "2 Rh at 2.33 and 2.35 Å, 1 Si at 2.34 Å and 1 As at 2.37 Å [2 more As at 3.49 to 3.53 Å]", "Si4": "1 Rh at 2.35 Å, 1 Si at 2.36 Å and 2 As at 2.37 and 2.39 Å [1 more As at 3.56 Å]", "Si5": "2 Si at 2.34 and 2.36 Å and 2 Rh at 2.41 and 2.42 Å", "Si6": "1 Rh at 2.34 Å and 3 As (1 at 2.35, 1 at 2.37 and 1 at 2.41 Å) [SiAs₃, with angles of 95, 98 and 101°]", "As1, As2 and As4": "3 Si at 2.35 to 2.41 Å and 1 Rh at 2.55 to 2.57 Å", "As3": "3 Si (1 at 2.41 and 2 at 2.42 Å) and 1 Rh at 2.69 Å"}, "lowest_mixture_of_other_formulas": [{"formula": "SiAs", "space_group": "Cmc2_1", "share_of_atoms": 0.667, "formation_energy_eV_per_atom": -0.124, "structure_is_by_analogy": true}, {"formula": "RhSi", "space_group": "Pnma", "share_of_atoms": 0.333, "formation_energy_eV_per_atom": -0.846, "structure_is_from": "the Materials Project"}], "energy_above_that_mixture_meV_per_atom": 77}, "notes_on_the_results": {"notes": ["With a gap as narrow as this crystal's, r²SCAN can put the wrong valley lowest, as it does in Ge.", "Through their 3 As, Si1, Si3 and Si6 each share corners with 6 Si (Si–As–Si 89 to 125°). Through its 1 As, Si2 shares corners with 2 Si (Si–As–Si 96 to 99°). Through its 2 As, Si4 shares corners with 4 Si (Si–As–Si 89 to 106°). That count leaves out Rh.", "No moments survive from a start with parallel spins.", "The band gap is indirect, from a point near k = (0.35, −0.61, 0.2) to a point near k = (0.38, −0.1, 0.36). The least direct gap lies at a point near k = (0.36, −0.09, 0.32). Here k is in the reciprocal axes of the conventional cell.", "At its size, the gap in r²SCAN is typically 20 to 40% too narrow, by our tests, and can be under half the real one."]}, "run_times": {"relaxation_and_ground_state": ["The learned potential PET-MAD, first guess at the structure, which DFT may not use (12 atoms): 17 s on 4 vCPUs (AMD EPYC).", "r²SCAN single point (12 atoms, 48 k-points, spin-polarised): 23 s on 4 vCPUs (AMD EPYC).", "r²SCAN single point, 2 runs (12 atoms): 15 s (192 k-points) and 15 s (196 k-points) on 16 vCPUs (AMD EPYC).", "r²SCAN relaxation (12 atoms, 90 k-points, 7 steps): 20 s on 16 vCPUs (AMD EPYC).", "r²SCAN single point with band energies, 4 runs (12 atoms, 120 k-points): from 12 s (bands at 30 k-points) to 22 s (bands at 321 k-points) on 16 vCPUs (AMD EPYC), summing to 67 s.", "Together these used 34 vCPU-minutes."]}}